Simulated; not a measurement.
{"formula": "Fr2PoBr2Cl4", "space_group": "I4/mmm", "property": "refractive index and optical absorption", "method": {"name": "r²SCAN+rVV10 by independent particles, moved to HSE06's gap, without excitons, local fields, phonons or spin–orbit coupling", "program": "dft", "known_error": "In our tests on 54 crystals with direct gaps over 1.2 eV, it missed the refractive index measured below the gap by 3% on average, while Abbe numbers were about a quarter too high, and absorption near the edge was often only half the measured."}, "notes": ["The onsets share the error of HSE06's gap. We have no test against measurement on compounds of Po or At, and in our tests on 56 of Tl, Pb or Bi, HSE06 without spin–orbit coupling missed the measured gap by 0.5 eV on average, and was usually too wide.", "Coordinates of k are in the reciprocal axes of the conventional cell.", "The remaining notes are on the crystal's structure and ground state.", "Nearly all the compounds of Fr and Po from which the hull is built are copies of like elements' compounds, so a missing competing phase is likelier than usual.", "Without spin–orbit coupling, the gap in r²SCAN+rVV10 of a compound of Pb, Bi or Po can be far wider than the real one, as it is in PbTe and Bi₂Te₃.", "With spin–orbit coupling a gap in r²SCAN+rVV10 is usually too narrow, so it needn't be nearer the real one than the gap without."], "caution": "Some of these results are doubtful; see the notes after them.", "structure": {"cell": {"a": 7.667, "c": 10.544}, "sites": [["Fr", "4d", 0, 0.5, 0.25], ["Po", "2a", 0, 0, 0], ["Br", "4e", 0, 0, 0.262], ["Cl", "8h", 0.2411, 0.2411, 0]], "relaxed_in": "r²SCAN+rVV10", "starting_structure": "a guess, made by putting other elements into another crystal's structure, with its cell estimated from like compounds, by learned potentials and a fit to DFT's volumes"}, "values": {"refractive_index_at_long_wavelengths": 2.0, "electronic_permittivity": 4.0, "refractive_index_at_589_nm": 2.09, "refractive_index_at_589_nm_by_polarisation": {"across c": 2.03, "along c": 2.19}, "birefringence_at_long_wavelengths": 0.114, "birefringence_at_589_nm": 0.157, "abbe_number": 15, "onset_of_direct_absorption_at_1_per_μm_eV": 3.92, "onset_above_band_gap_eV": 0.38, "onset_of_direct_absorption_at_10_per_μm_eV": 3.98, "direct_absorption_at_589_nm_per_μm": 0, "efficiency_of_an_ideal_solar_cell_0.5_μm_thick_by_direct_absorption_percent": 0.1}, "ground_state": {"method": "r²SCAN+rVV10", "program": "dft", "energy_above_hull_meV_per_atom": 3, "magnetic_order": "none"}, "notes_on_the_results": {"notes": ["Every transition is moved up by 0.49 eV, which makes the least direct gap 3.92 eV, as in HSE06. The band gap in HSE06 is 3.54 eV, and without phonons nothing is absorbed between the two.", "The transition across r²SCAN+rVV10's least direct gap, at the zone-boundary point k = (0.5, 0, 0.5), is allowed: its Kane energy 2|p|²/m is 2.04 eV, as a mean over polarisations (0.92 across c and 4.3 along c).", "Up to 11 eV, the mean ε₂, smoothed by 0.1 eV, has peaks of 5.3 at 4.8 eV, 4.8 at 5.7 eV and 4.5 at 9.6 eV.", "Spin–orbit coupling, which is left out, narrows the least direct gap by 0.95 eV, and may move the onsets by as much. A solar cell's efficiency could be far from this one."]}, "run_times": {"this_property": ["HSE06 single point with band energies (9 atoms, 16 k-points, bands at 2 k-points): 18 s on 16 vCPUs (Intel Xeon).", "r²SCAN+rVV10 single point with independent-particle optics, 2 runs (9 atoms, 75 k-points): 30 s (1 k-point for the optics, 22 empty bands) and 3.3 min (54 empty bands, k·p interpolation between the k-points) on 4 vCPUs (Intel Xeon).", "Together these used 20 vCPU-minutes."]}}